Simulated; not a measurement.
{"property": "binding of a point defect to a dislocation", "host": "InP", "host_structure": "zinc-blende", "dislocation": "90° Shockley partial", "burgers_vector": "1/6⟨112⟩, 2.41 Å long", "line": "⟨110⟩", "glide_plane": "{111}", "core": "In core", "form": "glide set, with the double-period reconstruction", "defect": "C in place of In", "series": ["Substitutes for In, and its vacancy, at the 90° Shockley partial (In core; double period) in InP, by defect", "C in place of In at the dislocations of InP, by dislocation"], "definition": "The defect's energy in the perfect crystal less that at its best place found at the core, each over the same cell without it, so that a positive value means attraction. The defect is defined by the atoms added and removed, and may take any shape. The main value has the Fermi level 64% of the way up each method's own gap, which is about as near to the middle as the clean cores stay neutral in HSE06, and on each side the charge that HSE06 makes stable there, among those found. The cores' own bands keep their filling. The guest has left its site and is bonded to In, as when it changes places with a neighbour, both at the core and in the perfect crystal. No start had the guest and that neighbour far apart, which may be lower still.", "cell": "A periodic cell of 576 atoms, 16.7 Å long along the line, has two straight dislocations of opposite sign, joined by a ribbon of intrinsic stacking fault. Each lies 20 Å from the nearest other, and the cell was strained to cancel its mean stress, except along the line. The two cores are chemically unlike, and can carry opposite charges, which shifts each one's electrostatic potential. One dislocation takes the defect.", "method": "Plane-wave PAW DFT in our DFT code, at 0 K, with no vibrations or spin–orbit coupling. Every run has a cutoff of 330 eV (the middle of its fade, and below the program's default for many elements) and Gaussian smearing of 0.01 eV. r²SCAN relaxed the structures, at its own lattice. The values in HSE06 and a dielectric-dependent r²SCAN hybrid (10.3% exact exchange, which is 1/ε∞ in r²SCAN) are single points on those. Each supercell's energy follows our DFT code's search for lower electronic states, magnetic ones included. The reference is a perfect supercell of 576 atoms with the same length along the line. Forces are under 0.02 eV/Å, at the k-point (¼, ¼, ¼). Charged cells have Kumagai and Oba's correction, with r²SCAN's static permittivity (a mean of 12.7), and the two cells are aligned by the potential at the atoms farthest from the cores. A charge counts only where our own test finds its carriers bound to the defect, and not spread through the cell or along a core. A carrier that only a hybrid's own relaxation would trap is missed.", "search": "At the core the learned potential PET-MAD made 64 relaxations, from unlike sites and from random leaps. At each charge of the main search another learned potential relaxed 44 starts. DFT relaxed 41 structures: the lowest of those and some sites picked for their strain or bonding, and at other charges its own lowest and some with a bond opened, and some in which the guest had changed places with a neighbour, on selected bonds only. The perfect crystal was searched likewise, with 15 in DFT, some from such a change of places.", "known_errors": "This kind of calculation missed its small check against measurements. In Si, r²SCAN binds neutral O 44% and neutral B 90% more strongly than measured, and neutral Au 53% more weakly, though measurements average over sites. A weaker check of sites, mostly against images of nitride alloys, passed with 9 of 10: in eight cases in GaN, AlN and diamond (four from one experiment) r²SCAN puts the solute on the observed side of the core, as its size alone would, and in GaN it picks the dislocation that gathers more Al, but not the one that gathers more Mg. Binding energies in other hosts, and the charge levels, are unchecked. In 15 repeats, a cell with 1.8 times the atoms changed r²SCAN's binding by 0.025 eV (3%) on average, and by up to 0.08 eV (20%) for a charged dopant in GaAs. In 5, a longer line changed it by 0.016 eV (1%) on average. In 29 random cases, two searches from different seeds, one twice as wide and neither with exchanges of atoms, gave main values within 0.05 eV in 25. For a vacancy and an interstitial in SiC they differed by 0.6 and 0.7 eV (19 and 66%). In 6 cases the energy at some charge differed by over 0.1 eV, so the other charges and the levels are less sure. On 67 bindings in 14 semiconductors, r²SCAN in VASP differed by 0.024 eV (2%) on average, and at most by 0.18 eV (43%), for Cu in InP. That leaves out five in which VASP ended in another spin state, and those in which it gave no value. In 58 tests of r²SCAN, PBEsol and RPBE on small cells, these settings gave forces within 0.5% of those at 600 eV with the default cores.", "doubts": ["A charged defect's binding here includes the electrostatic potential of a charged line, which depends on the distance to the other core, and in a real crystal on its screening."], "charge": {"at_the_core": 1, "in_the_perfect_crystal": 1}, "binding_energy_eV": {"r²SCAN": 1.79, "HSE06": 1.88, "dielectric-dependent r²SCAN hybrid": 1.88}, "agreement": "All find attraction. They span 0.09 eV, or 5% of their mean size.", "by_charge": {"+3": {"r²SCAN at the core": "1 P + 3 In at 1.80–2.31 Å, 0.0 μB, but not stable while the clean core is neutral, so the core itself may hold these carriers", "r²SCAN in the perfect crystal": "not calculated"}, "+2": {"r²SCAN at the core": "1 P + 3 In at 1.80–2.32 Å, 1.0 μB, but not stable while the clean core is neutral, so the core itself may hold these carriers", "r²SCAN in the perfect crystal": "not calculated"}, "+1": {"r²SCAN at the core": "1 P + 3 In at 1.80–2.32 Å, 0.0 μB", "r²SCAN in the perfect crystal": "1 P + 3 In at 1.79–2.36 Å, 0.0 μB", "binding_eV": {"r²SCAN": 1.79, "HSE06": 1.88}}, "0": {"r²SCAN at the core": "2 P + 1 In at 1.79–2.28 Å, 1.0 μB, but not stable while the clean core is neutral, so the core itself may hold these carriers", "r²SCAN in the perfect crystal": "3 P at 1.86 Å, 1.0 μB"}, "−1": {"r²SCAN at the core": "leaves electrons in a band", "r²SCAN in the perfect crystal": "3 P at 1.83 Å, 0.0 μB"}, "−2": {"r²SCAN at the core": "not calculated", "r²SCAN in the perfect crystal": "leaves electrons in a band"}, "−3": {"r²SCAN at the core": "not calculated", "r²SCAN in the perfect crystal": "leaves electrons in a band"}}, "charge_levels": {"about": "Transitions between the charges that count, in eV above the perfect crystal's valence edge, so with no shallow, hydrogen-like ones. HSE06 has only the charges that r²SCAN makes stable, or nearly so, in or near its gap, at the core or in the crystal. The core's are given only within the window in which the clean core stays neutral, as judged by the clean array's bands and by opening a bond to trap two carriers.", "r²SCAN": {"crystal's_gap": 1.03, "in_the_perfect_crystal": {"+1/0": 0.95}, "window": [0.54, 1.03], "at_the_core": "none found", "binding_eV_with_the_Fermi_level_at_the_window's_ends": [1.79, 1.72]}, "HSE06": {"crystal's_gap": 1.36, "in_the_perfect_crystal": {"+1/0": 1.19, "0/−1": 1.28}, "window": [0.82, 1.35], "at_the_core": "none found", "binding_eV_with_the_Fermi_level_at_the_window's_ends": [1.88, 1.65]}}, "by_place": {"about": "r²SCAN's binding at each unlike place that it relaxed, with the charge +1 there and in the perfect crystal. In the crystal the guest has changed places with a neighbour, so a place where it has kept its site is omitted, unless that is the best. Where the guest has left its site, x and y are its own, and the volume is that site's.", "columns": ["x from the core's middle (Å)", "y", "the clean site's volume (% over the crystal's)", "nearest atoms", "binding (eV)"], "rows": [[3.3, 3.2, 8.8, "1 P + 3 In at 1.80–2.32 Å", 1.79], [-3.8, 3.2, 7.6, "1 P + 3 In at 1.81–2.31 Å", 1.7], [4.0, 0.2, 8.8, "1 P + 3 In at 1.79–2.36 Å", 1.69], [-0.4, 3.2, 4.5, "1 P + 3 In at 1.81–2.32 Å", 1.62], [4.0, 0.2, 8.8, "1 P + 3 In at 1.82–2.35 Å", 1.39], [-3.4, 3.7, -4.2, "1 P + 3 In at 1.77–2.38 Å", 1.1]]}, "structures_in_r²SCAN": {"about": "Of the main states. Atoms are given in Å from the guest, with z along the line, and at the core y normal to {111}. The crystal's nearest neighbours are 2.56 Å apart. A Löwdin charge depends on its basis, and suits only a comparison of the two places.", "clean_core": {"period_ang": 8.35, "in_8.35_ang_of_line": {"rings_of_3_4_5_or_7_atoms": {"5": 4, "7": 8}, "atoms_without_their_four_usual_neighbours": {"In bonded to 1 In and 3 P": 4}}, "shortest_and_longest_bonds_ang": {"In–P": [2.5, 2.69], "In–In": [2.79, 2.79]}, "least_and_greatest_bond_angle_deg": [94, 139]}, "at_the_core": {"ang_from_the_core's_middle": 4.6, "side": "the extra half-plane's (compressed)", "clean_site's_Voronoi_volume_percent_over_the_crystal's": 8.8, "clean_site's_neighbours": {"In": 1, "P": 3}, "electron's_potential_energy_at_the_clean_site_over_the_far_atoms'_eV": 0.67, "nearest_atoms": "1 P + 3 In at 1.80–2.32 Å", "ang_off_its_site": 2.24, "host_atoms_that_moved_over_0.3_bonds": 1, "Lowdin_charge_e": -0.8, "moment_added_to_the_cell_muB": 0.0, "charge_correction_eV": 0.06, "shape": "The guest has left its site and is bonded to In, as when it changes places with a neighbour. The clean site is the one that it has left.", "atoms": ["C 0.00 0.00 0.00", "P -0.34 -1.76 0.13", "In 2.08 0.91 -0.03", "In -1.04 1.00 1.80", "In -1.05 0.85 -1.89", "P 0.55 -2.94 -1.73", "P 0.75 -2.94 1.79", "In -2.99 -2.14 1.44", "P -3.49 0.29 1.91", "P 3.46 0.24 2.01", "P 3.43 0.23 -2.10", "P -0.06 0.25 4.06", "P -3.51 0.22 -2.20", "P -1.13 3.45 -2.08", "P -0.08 0.23 -4.18", "P -1.11 3.56 1.99", "P 2.37 3.50 -0.03", "In 3.10 -2.29 -2.05", "In 3.24 -2.28 2.01"]}, "in_the_perfect_crystal": {"nearest_atoms": "1 P + 3 In at 1.79–2.36 Å", "ang_off_its_site": 2.15, "host_atoms_that_moved_over_0.3_bonds": 1, "Lowdin_charge_e": -0.81, "moment_added_to_the_cell_muB": 0.0, "charge_correction_eV": 0.06, "shape": "The guest has left its site and is bonded to In, as when it changes places with a neighbour.", "atoms": ["C 0.00 0.00 0.00", "P 0.00 -1.79 0.00", "In 2.13 1.02 0.00", "In -1.06 1.02 1.85", "In -1.06 1.02 -1.85", "P -2.08 -2.80 0.00", "P 1.04 -2.79 1.81", "P 1.04 -2.79 -1.81", "P -3.56 0.43 2.06", "P -3.56 0.43 -2.06", "P 3.56 0.43 -2.06", "P 3.56 0.43 2.06", "P 0.00 0.43 4.12", "P 0.00 0.43 -4.12", "P -1.16 3.64 2.02", "P -1.16 3.64 -2.02", "P 2.34 3.64 0.00"]}}, "run_times": ["r²SCAN relaxation of the host alone in the dipole's cell, with a search for lower electronic states, in our DFT code (576 atoms): 53 s on one H100.", "a search of a defect's sites and shapes, with the learned potential PET-MAD, 2 runs (576 atoms): 350 to 377 s each on 16 vCPUs (AMD EPYC).", "r²SCAN relaxation of the defect in the dipole's cell, with a search for lower electronic states, in our DFT code, 41 runs (576 atoms): 52 to 336 s each on one H100.", "relaxations with a learned potential, and not DFT, 10 runs (576 atoms): 3 to 19 s each on one shared H100.", "r²SCAN relaxation of the host after the guest has left, in the dipole's cell, with a search for lower electronic states, in our DFT code, 4 runs (576 atoms): 58 to 90 s each on one H100.", "HSE06 single point of the defect in the dipole's cell, with a search for lower electronic states, in our DFT code, 4 runs (576 atoms): 121 to 135 s each on one H100.", "HSE06 single point of the host alone in the dipole's cell, with a search for lower electronic states, in our DFT code (576 atoms): 114 s on one H100.", "r²SCAN relaxation of carriers that the clean core traps, in the dipole's cell, with a search for lower electronic states, in our DFT code (576 atoms): 54 s on one H100.", "HSE06 single point of carriers that the clean core traps, in the dipole's cell, with a search for lower electronic states, in our DFT code (576 atoms): 113 s on one H200.", "r²SCAN relaxation of carriers that the clean core traps, in the dipole's cell, with a search for lower electronic states, in our DFT code (576 atoms): 85 s on one H200.", "dielectric-dependent r²SCAN hybrid single point of the defect in the dipole's cell, with a search for lower electronic states, in our DFT code (576 atoms): 156 s on one H100.", "dielectric-dependent r²SCAN hybrid single point of the host alone in the dipole's cell, with a search for lower electronic states, in our DFT code (576 atoms): 139 s on one H200.", "r²SCAN relaxation of the host alone in the perfect supercell, with a search for lower electronic states, in our DFT code (576 atoms): 46 s on one H100.", "r²SCAN relaxation of the defect in the perfect supercell, with a search for lower electronic states, in our DFT code, 9 runs (576 atoms): 52 to 161 s each on one H200.", "r²SCAN relaxation of the defect in the perfect supercell, with a search for lower electronic states, in our DFT code, 6 runs (576 atoms): 52 to 140 s each on one H100.", "HSE06 single point of the defect in the perfect supercell, with a search for lower electronic states, in our DFT code (576 atoms): 132 s on one H100.", "HSE06 single point of the host alone in the perfect supercell, with a search for lower electronic states, in our DFT code (576 atoms): 111 s on one H200.", "HSE06 single point of the defect in the perfect supercell, with a search for lower electronic states, in our DFT code, 2 runs (576 atoms): 122 s each on one H200.", "dielectric-dependent r²SCAN hybrid single point of the defect in the perfect supercell, with a search for lower electronic states, in our DFT code (576 atoms): 165 s on one H100.", "dielectric-dependent r²SCAN hybrid single point of the host alone in the perfect supercell, with a search for lower electronic states, in our DFT code (576 atoms): 148 s on one H200."]}